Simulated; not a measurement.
{"step": "MoO(OH)I2* → MoOI2* + OH*", "face": "Mo(321)", "about": "Part of a network of reactions for the thermal atomic layer deposition of Mo on itself. The slab was cut from the crystal at rev-vdW-DF2's lattice (a = 3.149 Å), and is 8.2 Å thick, with its lowest 45% of atoms held. It has narrow (110) terraces, between close-packed steps. In rev-vdW-DF2's tests of this slab with Cl, CO and an adatom, a finer k-mesh than the energies' moved an energy of adsorption by up to 0.02 eV (0.9%), a wider cell (where the site was the same) by 0.010 eV (0.5%), and more held layers by 0.007 eV (0.4%), where the percentages are of those energies' mean size.", "method": "Plane-wave PAW DFT in our DFT code. rev-vdW-DF2 made the structures and vibrations, from starts that learned potentials proposed, and r²SCAN+rVV10, optB88-vdW and RPBE are single points on those structures. optB88-vdW is close kin to rev-vdW-DF2, so their agreement shows little, and RPBE has no dispersion, so it binds large fragments too weakly. A star marks what is adsorbed. Each fragment is alone in its cell on a clean face, where a film that grows is crowded and rough. Energies are electronic, with no zero-point energy unless they say so. The slab is Mo66, with its lowest 30 atoms held, in a cell of 1.11 nm² by 25 Å, with a dipole correction. Its k-mesh is 2×2 shifted for structures and 3×3 for energies, which are extrapolated from a Gaussian smearing of 0.2 eV. Each energy had a search for lower electronic states. rev-vdW-DF2's also tested for a magnet, and the other methods have spin only where it found one. Wavenumbers are with the slab held still, so by the reduced mass the stretch of a bond to one of its atoms is too low, by up to about half where that atom is much the lighter. Reactants and products are each at their lowest found, and apart, from runs that aren't among those timed here. Atoms count as bonded within 1.22 times the sum of their covalent radii plus 0.1 Å, and hollows of different stacking aren't told apart.", "search": "The learned potential PET-MAD began 18 scans and 40 guesses with the bonds half made, and refined the lowest, which it also tried at 24 other places. Another learned potential climbed from 32 copies of the lowest tops. A second search began from a low pose of MoO(OH)I2* that DFT had relaxed, and DFT also tried pulling that apart. DFT tried 6 of the lowest paths, and a lower one may exist. Moves between sites and conformers are taken to be faster than the step. One calculator jumped between all these structures, which is the likely cause of any warning on its trajectory's energy.", "known_errors": ["Against 15 barriers of small molecules on Ru, Rh, Ir and NiAl, derived from measurements (three are those of functionals that match molecular beams, one of them RPBE), the mean absolute error was 0.41 eV (46% of the mean size) in rev-vdW-DF2, 0.50 (55%) in r²SCAN+rVV10, 0.35 (39%) in optB88-vdW and 0.16 (18%) in RPBE. On average rev-vdW-DF2 put the 7 from the gas 0.56 eV (77%) too low, the 5 splittings on the surface 0.29 eV (31%) too low and the 3 recombinations 0.28 eV (22%) too high. In rev-vdW-DF2, 29 differences between them of over 0.2 eV (0.87 on average) were 58% off, and 86% had the right sign. So rev-vdW-DF2 missed our pass mark (0.2 eV and 25%, with differences under 50% off and 85% right in sign). RPBE met it. Trends between faces are barely tested. No measured case had a halogen, a precursor or a large ligand, or was on Mo or a silicide.", "In all 26 whole reactions that were checked against tabulated enthalpies (of metal halides, carbonyls and RuO₄), all four methods put the way from the gaseous precursor to the film too far uphill, by a mean 1.6 to 1.9 eV a molecule (47% to 57% of the mean size). Their spread doesn't show this error, and how it's shared among the steps is unknown.", "A random 162 steps were searched again on PET-MAD alone, about three times as hard and from another seed. In rev-vdW-DF2 its top was over 0.1 eV lower (about 14% of a typical barrier) in 24, and that much higher in 11. Only 10 of the lower ones were converged saddles that lead to the products, and those were at most 0.5 eV lower.", "As a test of the program alone, VASP made r²SCAN+rVV10 single points on the same structures for 1099 steps of smaller fragments without spin. Its barriers differed from our DFT code's by a mean 0.004 eV (0.6% of their mean size), and by at most 0.03."], "outcome": "The top is a saddle that was converged on DFT's forces, with a negative curvature along its mode. DFT relaxations from its two sides gave the structures before and after it. Those could stop at 0.05 eV/Å, so either may be a shelf and no true minimum.", "top_above_the_reactants_eV": {"rev-vdW-DF2": 0.42, "r²SCAN+rVV10": 0.47, "optB88-vdW": 0.38, "RPBE": 0.28, "range": "0.19 eV, 49% of their mean size (0.09 eV without RPBE)"}, "reaction_energy_eV": {"rev-vdW-DF2": -0.64, "r²SCAN+rVV10": -0.72, "optB88-vdW": -0.61, "RPBE": -0.74, "range": "0.13 eV, 19% of their mean size (0.11 eV without RPBE)", "signs": "agree"}, "rates": {"about": "By transition-state theory, at kT/h over the highest in free energy of the top and the two sides, with no tunnelling, diffusion or count of equivalent paths. Where two fragments meet, a constant is per site, and is to be multiplied by both coverages. The adsorbate's atoms vibrate harmonically on a rigid slab, with imaginary modes and those under 50 cm⁻¹ raised to that, which understates the entropy of what is loosely bound.", "°C": [200, 300, 400], "forward": {"rev-vdW-DF2_zero_point_change_to_the_top_eV": -0.02, "rev-vdW-DF2_prefactor_over_the_top_at_300_°C_per_s": "6.2e+12", "log10_rate_constant_per_s": {"rev-vdW-DF2": [8.5, 9.3, 9.8], "r²SCAN+rVV10": [7.9, 8.8, 9.4], "optB88-vdW": [8.9, 9.6, 10.1], "RPBE": [10.0, 10.5, 10.9], "range": [2.1, 1.7, 1.5], "range_without_RPBE": [1.0, 0.8, 0.7]}}, "backward": {"rev-vdW-DF2_zero_point_change_to_the_top_eV": -0.01, "rev-vdW-DF2_prefactor_over_the_top_at_300_°C_per_s": "3.7e+12", "log10_rate_constant_per_s": {"rev-vdW-DF2": [1.3, 3.3, 4.7], "r²SCAN+rVV10": [0.0, 2.2, 3.8], "optB88-vdW": [2.1, 3.9, 5.2], "RPBE": [1.8, 3.7, 5.0], "range": [2.1, 1.7, 1.4], "range_without_RPBE": [2.1, 1.7, 1.4]}}}, "in_rev-vdW-DF2": {"apart": {"MoO(OH)I2*": "Mo to 6 Mo; I to 3 Mo; I to 2 Mo; O to 1 Mo; O to 2 Mo", "MoOI2*": "Mo to 6 Mo; I to 3 Mo (×2); O to 2 Mo", "OH*": "O to 2 Mo"}, "along_the_path": {"before": {"eV_against_the_top_on_the_structures_mesh": -0.01, "parting_Mo1–O4_Å": 2.33, "bonded": "Mo to 6 Mo; I to 2 Mo; I to 3 Mo; O to 1 Mo (×2)"}, "top": {"eV_against_the_top_on_the_structures_mesh": 0.0, "parting_Mo1–O4_Å": 2.57, "bonded": "Mo to 6 Mo; I to 2 Mo; I to 3 Mo; O to 1 Mo (×2)"}, "after": {"eV_against_the_top_on_the_structures_mesh": -0.72, "parting_Mo1–O4_Å": 3.7, "bonded": "Mo to 6 Mo; I to 2 Mo; I to 3 Mo; O to 2 Mo; O to 1 Mo"}}, "at_the_top": {"bonds_to_the_slab_Å": {"Mo1–Mo(s)": [2.56, 2.61, 2.82, 2.92, 3.04, 3.08], "I2–Mo(s)": [2.78, 2.95], "I3–Mo(s)": [2.84, 2.85, 2.99], "O4–Mo(s)": [1.98], "O6–Mo(s)": [1.93]}, "own_bonds_Å": {"Mo1–I2": 2.94, "O4–H5": 0.98, "Mo1–O6": 1.92}, "bader_charge_e": -1.65, "bader_charges_e": {"Mo1": 0.71, "I2": -0.41, "I3": -0.4, "O4": -1.12, "H5": 0.57, "O6": -1.0}, "work_function_eV": {"clean": 4.45, "with_it": 4.42}, "d_band_centre_of_the_bonded_atoms_when_clean_eV": -0.18, "largest_move_of_a_slab_atom_Å": 0.24, "wavenumbers_cm-1": "93i 43 48 65 65 104 115 119 126 146 181 226 406 469 497 580 634 3579", "structure_Å": "Mo1 0.00 0.00 0.87; I2 0.63 -2.49 2.29; I3 3.07 1.20 2.08; O4 -2.33 0.01 1.96; H5 -2.31 0.97 2.14; O6 -0.40 1.84 1.24; Mo(s) -0.98 0.15 -1.49; Mo(s) 1.04 -1.72 -1.47; Mo(s) -0.04 2.58 -0.50; Mo(s) 2.02 0.64 -0.66; Mo(s) -2.89 -0.62 0.16; Mo(s) -0.98 -2.51 0.02; Mo(s) 1.03 -4.36 0.06; Mo(s) 2.99 3.17 0.03; Mo(s) 5.01 1.18 -0.02"}}, "doubts": ["Some of these results are doubtful; see the notes after them."], "notes_on_the_results": {"doubts": ["MoO(OH)I2* is 0.19 eV higher in rev-vdW-DF2 in the lowest pose found with no bond past the usual limit.", "MoOI2* is 0.18 eV higher in rev-vdW-DF2 in the lowest pose found with no bond past the usual limit."]}, "run_times": ["a search for a fragment's poses with the learned potential PET-MAD (72 atoms): 421 s on 16 vCPUs (Intel Xeon).", "a search for a step's saddles with the learned potential PET-MAD, 2 runs (72 atoms): 713 to 1,316 s each on 16 vCPUs (AMD EPYC, Intel Xeon).", "rev-vdW-DF2 search for a saddle and its ends in our DFT code, with the learned potential PET-MAD choosing the steps, 4 runs (72 atoms): 497 to 2,225 s each on 16 vCPUs (AMD EPYC, Intel Xeon).", "rev-vdW-DF2 relaxation of a slab in our DFT code (66 atoms): 29 s on 16 vCPUs (AMD EPYC).", "rev-vdW-DF2 single point on a slab in our DFT code, with a search for lower electronic states, 3 runs (66 to 72 atoms): 16 to 903 s each on 16 vCPUs (AMD EPYC, Intel Xeon).", "r²SCAN+rVV10 single point on a slab in our DFT code, with a search for lower electronic states, 2 runs (66 to 72 atoms): 117 to 140 s each on 16 vCPUs (AMD EPYC).", "optB88-vdW single point on a slab in our DFT code, with a search for lower electronic states, 2 runs (66 to 72 atoms): 36 to 78 s each on 16 vCPUs (AMD EPYC).", "RPBE single point on a slab in our DFT code, with a search for lower electronic states, 2 runs (66 to 72 atoms): 34 to 45 s each on 16 vCPUs (AMD EPYC).", "searches for saddles and their ends with a learned potential, and not DFT (72 atoms): 9 s on one shared H100.", "rev-vdW-DF2 force constants of an adsorbate by finite differences in our DFT code (72 atoms): 3,297 s on 16 vCPUs (Intel Xeon)."]}